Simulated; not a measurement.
{"formula": "AlNbO4", "space_group": "C2/m", "property": "point defect", "of": {"defect": "Al vacancy"}, "method": {"name": "r²SCAN supercell at one k-point, searched from several starting structures in PBEsol, corrected for its size, and set against HSE06's band edges", "program": "VASP 6.6.1, with our DFT code for the band edges and the permittivity, and pydefect 0.10.1 for the correction", "known_error": "This sort of defect wasn't checked systematically, but donors' levels deeper than 0.1 eV were 0.4 eV from measured ones on average, and anion vacancies' 0.6 eV, and localised holes were up to 0.8 eV too deep; formation energies were 0.5 eV off for Schottky and Frenkel pairs, nearly all in halides, and a like calculation of neutral oxygen vacancies was 0.8 eV off."}, "notes": ["Charges from +3 to −3 were calculated, in a supercell of 96 atoms whose images lie 10.0 Å apart. There, at one mean-value k-point, away from Γ, VASP relaxed 47 defect structures with PBEsol, and then, with r²SCAN, the best at each charge that the defect held. A relaxation stops, often at its first step in the second functional, once it is predicted to gain under 4 meV more in the first or 8 meV in the second, and that gain is counted. One that runs out of steps may have up to 50 meV left. The size correction (after Kumagai and Oba) uses a static permittivity of 8.0 to 14.4 by axis.", "The remaining notes are on the crystal's structure and ground state.", "A crystal with this formula and space group has been made, but this one began from another, predicted structure, and needn't have the same arrangement of atoms.", "In a wide-gap oxide of Ti, V, Nb, Ta, Mo or W, the gap in r²SCAN is typically 0 to 15% below the measured edge of absorption, by our tests."], "caution": "Some of these results are doubtful; see the notes after them.", "structure": {"cell": {"a": 11.828, "b": 3.769, "c": 6.611, "beta": 105.91}, "sites": [["Al", "4i", 0.0994, 0, 0.1814], ["Nb", "4i", 0.1905, 0, 0.7521], ["O", "4i", 0.0624, 0, 0.8778], ["O", "4i", 0.1291, 0, 0.4748], ["O", "4i", 0.2659, 0, 0.1721], ["O", "4i", 0.3651, 0, 0.8056]], "relaxed_in": "r²SCAN", "starting_structure": "a calculated one from the Materials Project"}, "values": {"host_band_gap_eV": 4.67, "stable_charges": [1, 0, -1, -2, -3], "further_charges_may_be_stable": true, "transition_levels": [{"charges": "+1/0", "above_valence_band_eV": 1.19, "below_conduction_band_eV": 3.49}, {"charges": "0/-1", "above_valence_band_eV": 1.56, "below_conduction_band_eV": 3.11}, {"charges": "-1/-2", "above_valence_band_eV": null, "below_conduction_band_eV": null}, {"charges": "-2/-3", "above_valence_band_eV": 2.31, "below_conduction_band_eV": 2.36, "kind": "hole localised at the defect"}], "formation_energy_with_fermi_level_at_valence_band_top_eV": {"+1": 4.82, "0": 6.01, "-1": 7.57, "-2": 9.23, "-3": 11.54}, "formation_energy_with_fermi_level_in_mid_gap_eV": 4.53, "growth_for_these_energies": {"favours_the_defect": "most", "chemical_potentials_from_elements_at_0_K_eV": {"Al": -6.62}, "in_equilibrium_with": ["the phases into which the crystal would decompose, in its place", "O₂ gas at 1000 K and 1 bar", "solid Al₂O₃ from the Materials Project"]}, "opposite_growth": {"chemical_potentials_from_elements_at_0_K_eV": {"Al": -3.48}, "in_equilibrium_with": ["the phases into which the crystal would decompose, in its place", "solid Al₂O₃ from the Materials Project", "solid Nb₂O₅ from the Materials Project", "solid Nb₁₂O₂₉ from the Materials Project"], "adds_to_formation_energy_eV": 3.14}, "unpaired_electrons": {"+1": 0, "0": 1, "-1": 0, "-2": 1, "-3": 0}, "capture_of_a_carrier": {"charge_before": -2, "captures": "electron", "zero_phonon_line_eV": 2.36, "relaxation_energy_eV": 1.13, "mean_phonon_energy_meV": 65, "huang_rhys_factor": 17.5, "classical_barrier_to_nonradiative_capture_eV": 0.34, "emission_peak_if_radiative_eV": 1.23, "emission_width_at_300_K_eV": 0.69}}, "ground_state": {"method": "r²SCAN", "program": "our DFT code", "energy_above_hull_meV_per_atom": 51, "magnetic_order": "none"}, "notes_on_the_results": {"notes": ["Aligned by the mean electrostatic potential, HSE06's valence-band top lies 0.77 eV below r²SCAN's, and its conduction-band bottom 0.38 eV above r²SCAN's, whose gap is 3.52 eV with the supercell's settings. Unless it is said below, a deep level stays put while those edges move, so its depth changes by that edge's shift.", "The level (−1/−2) isn't settled, since if the localised hole comes out too deep, it comes out too near the valence band. The crossing (−1/−3) doesn't depend on that, and lies 1.99 eV above the valence-band top. At the level (−2/−3) the hole is localised on a single O (one with 2 Al and 1 Nb neighbours). Its energy is taken from the orbital that it empties, in the distorted cell with that orbital filled, since r²SCAN would spread it out, and moves with the valence-band top from r²SCAN to HSE06.", "At a charge of −3, its 6 nearest O (at first 1.84 to 1.99 Å away) move about 0.2 Å outwards. At a charge of −1, its 6 nearest O (at first 1.84 to 1.99 Å away) move by up to 0.2 Å outwards, and two O have formed a bond of 1.43 Å. At a charge of 0, with one unpaired electron and 90% of the atoms' spin on two O, its 6 nearest O (at first 1.84 to 1.99 Å away) move by up to 0.3 Å outwards and 0.4 Å inwards, and two O have formed a bond of 1.34 Å. At a charge of +1, one O atom nearby moves 1.7 Å, into the empty site, and then has 2 O at 1.44 to 1.50 Å. At a charge of −2 the defect has the localised hole. 79% of its orbital is on one O. The O's 2 bonds to Al, of 1.90 Å, lengthen by 0.10 Å, and its bond to Nb, of 2.10 Å, lengthens by 0.21 Å.", "These energies put the crystal 24 meV per atom above its competing phases of other formulas, which is within the functional's error, so it is taken as level with them, which narrows the chemical potentials' range or fixes them.", "At a charge of −2 the defect can capture an electron from the conduction-band bottom, which frees 2.36 eV. The atoms then move, by 1.8 amu^½ Å in mass-weighted distance, and give 1.13 eV to phonons, so the emission peaks at 1.23 eV. Of that relaxation, 0.35 eV is the correction for the cell's size, mostly for the ions' polarisation beyond it. The motion and its forces are only those within the cell. By the forces that set off that motion, the phonons' mean energy is 65 meV, and so the Huang–Rhys factor is 17. That makes the band 0.64 eV wide at half its height in the cold, and 0.69 eV at 300 K. The two states' parabolas cross 0.34 eV up, which is the classical barrier to capture without light. Any error in HSE06's gap passes into these energies. Stiff modes rule the phonons' mean energy, so the Huang–Rhys factor is a lower bound. The electron is taken from its band's edge, though by this method it first traps itself in this crystal, by 0.42 eV, which would lower the zero-phonon line by as much. In our tests in GaN, this method's emission peaks were 0.15 to 0.9 eV too low.", "At a charge of +1 at least one starting structure didn't settle, or rearranged the whole cell, and is left out. At a charge of −1 or above, the vacancy's holes can bond the anions around it in many ways. So further starting structures brought those anions together, or moved one towards the empty site. The most promising new structures, if any, were also relaxed in r²SCAN, and count where it finds them clearly lower. A still lower one isn't ruled out.", "These further numbers aren't settled. States at a charge of +3 and +2 aren't counted, since this method can't put a further, loosely held hole on the same footing as the trapped first one. If they are counted, then by r²SCAN's own states, at +3, +2, +1, 0, −1, −2 and −3, without the trapped one, (+3/+2) lies 0.25 eV above the valence-band top, and (+2/+1) lies 1.01 eV above the valence-band top.", "By this method a hole also traps itself in the perfect crystal, by 0.95 eV, so no more than the rest of its depth binds it to the defect.", "These numbers aren't settled, and are only for information. Counted from the valence-band top, the runs put the level (−1/−2) at 1.66 eV.", "O₂ is taken as no richer than at 1000 K and 1 bar, and all else is at 0 K. With the Fermi level less than 0.82 eV below the conduction-band bottom its energy is below zero, so it would form until it had pushed the Fermi level back.", "The size correction reaches 1.8 eV, so the energy at a charge of −3 is less sure. The charge −1 is stable by only 0.05 eV, which is within this method's error, so it may not be stable at all. Only the nearest neighbours are listed, so longer bonds may be left out. In such a compound of Nb, HSE06's gap may be too wide as well as too narrow, and the levels' depths err with it. The edges' error also passes into the formation energies of charged states, and of those with a shallow or localised carrier.", "The remaining notes are on the crystal's structure and ground state.", "The crystal lies 51 meV per atom above another structure of this formula, one from the Materials Project in space group C2/m too but with its atoms arranged differently."]}, "run_times": {"this_property": ["Our DFT code, r²SCAN single point (12 atoms, 72 k-points): 9 s on 4 vCPUs (AMD EPYC).", "Our DFT code, HSE06 single point with band energies (12 atoms, 36 k-points, bands at 4 k-points): 29 s on 16 vCPUs (AMD EPYC).", "Our DFT code, r²SCAN single point with band energies (12 atoms, 128 k-points, bands at 4 k-points): 12 s on 4 vCPUs (AMD EPYC).", "Our DFT code, r²SCAN DFPT Γ-point phonons, permittivity and Born charges with their ground state (12 atoms, 72 k-points, further k-points of its own for the field's response): 18 s on 16 vCPUs (AMD EPYC).", "pydefect, finite-size charge corrections, 60 runs: 1 to 5 s each on 4 vCPUs, summing to 2.2 min.", "Its runs, timed or not, include those on the perfect crystal, and any on an element, but not those behind its hull of competing phases."]}}